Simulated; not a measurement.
{"formula": "PuTa6Cl18", "space_group": "R-3", "property": "electric field gradients and quadrupole couplings", "method": {"name": "r²SCAN+U (U = 1 eV on Pu)", "program": "dft", "known_error": "In our tests on 74 crystals, none a known magnet or with a U, 83 quadrupole couplings lay typically 10% from the measured ones, but small ones can be far off, and in four salts with nearly degenerate d orbitals Fe's Mössbauer splittings were mostly 1.6 to 3 times too large."}, "notes": ["The gradients are for atoms at rest. Vzz is the tensor's principal value of largest size. A coupling is the size of eQVzz/h, for the isotope's tabulated quadrupole moment Q (Stone, IAEA, INDC(NDS)-0833, 2021). A site's number counts its element's sites in the structure's order.", "Spin–orbit coupling is left out, which can move the gradients at and beside Pu and Ta. In our tests it moved some heavy elements' by next to nothing, and Bi's in Bi₂Se₃ by over half.", "The remaining notes are on the crystal's structure and ground state.", "r²SCAN+U can choose the wrong magnetic order, or give one to a crystal that really has none."], "caution": "Some of these results are doubtful; see the notes after them.", "values": {"sites": {"Pu": {"Vzz_1e21_V_per_m2": null}, "Ta": {"Vzz_1e21_V_per_m2": -16.4, "asymmetry": 0.01, "isotope": "181Ta", "quadrupole_coupling_size_MHz": 1259, "highest_NQR_line_MHz": 270}, "Cl1": {"Vzz_1e21_V_per_m2": 11.2, "asymmetry": 0.29, "Vzz_axis": "towards a neighbouring Ta", "isotope": "35Cl", "quadrupole_coupling_size_MHz": 22.2, "highest_NQR_line_MHz": 11.3}, "Cl2": {"Vzz_1e21_V_per_m2": -8.49, "asymmetry": 0.58, "Vzz_axis": "at 90° to its shortest bond (to Ta)", "isotope": "35Cl", "quadrupole_coupling_size_MHz": 16.8, "highest_NQR_line_MHz": 8.84}, "Cl3": {"Vzz_1e21_V_per_m2": -8.51, "asymmetry": 0.59, "Vzz_axis": "at 89° to its shortest bond (to Ta)", "isotope": "35Cl", "quadrupole_coupling_size_MHz": 16.8, "highest_NQR_line_MHz": 8.88}}}, "structure": {"cell": {"a": 9.455, "c": 25.765}, "sites": [["Pu", "3a", 0, 0, 0], ["Ta", "18f", 0.041, 0.1946, 0.5462], ["Cl", "18f", 0.0205, 0.2455, 0.9381], ["Cl", "18f", 0.0479, 0.2286, 0.3917], ["Cl", "18f", 0.0583, 0.2572, 0.1671]], "relaxed_in": "r²SCAN+U (U = 1 eV on Pu)", "starting_structure": "a guess, made by putting other elements into another crystal's structure, and relaxing or resizing it with learned potentials"}, "ground_state": {"method": "r²SCAN+U", "program": "dft", "energy_above_hull_meV_per_atom": 0, "magnetic_order": "ferromagnetic", "kind_of_order_is_decided_in_this_method": false}, "notes_on_the_results": {"notes": ["In 10²¹ V/m², Vzz comes out as +7.33 (asymmetry 0.89) at Pu. That isn't given as a value, since the f shell may be partly filled, and this calculation can't be relied on for which of its orbitals are filled.", "The gradients are those of the magnetic state, whose order, uneven filling of the orbitals or slight distortion can give a site a gradient or an asymmetry that the structure's symmetry forbids. Where it makes a site's atoms differ, the largest is given. Vzz runs from −16.4 to −15.8 at Ta. An NQR line leaves out the hyperfine field of that order, which would split it.", "Where the asymmetry is near 1, Vzz's sign and axis say little.", "The remaining notes are on the crystal's structure and ground state.", "The ground state's moments on plutonium are the spins alone, without the orbital moments that spin–orbit coupling brings. The real moments on plutonium, and their order, may be quite different, or they may vanish.", "The magnetic order is undecided, since the lowest states are too close to rank with confidence.", "An order of the f orbitals strains the crystal by up to 0.2% and shifts atoms by up to 0.01 Å, which is averaged out in the structure that is given.", "The electrons with a U may settle in several states, and this is the lowest that a search found in this cell."]}, "run_times": {"this_property": ["r²SCAN+U single point with electric field gradients (25 atoms, 4×4×4 k-mesh, spin-polarised): 4.7 min on 16 vCPUs (Intel Xeon).", "r²SCAN+U single point (25 atoms, 4×4×4 k-mesh, spin-polarised): 6.2 min on 16 vCPUs (Intel Xeon).", "Together these used 2.9 vCPU-hours."]}}